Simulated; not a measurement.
{"formula": "YSc2Al2", "space_group": "P4/mbm", "property": "a calculation that gave no result", "of": {"calculation": "magnetocrystalline anisotropy", "settings": {"functional": "r2SCAN", "self-consistent": false}}, "method": {"name": "magnetocrystalline anisotropy, for the crystal as relaxed in r²SCAN", "program": "dft"}, "caution": "The crystal's structure or ground state is in some doubt; see the notes after the results.", "structure": {"cell": {"a": 8.058, "c": 3.504}, "sites": [["Y", "2a", 0, 0, 0], ["Sc", "4h", 0.1768, 0.6768, 0.5], ["Al", "4g", 0.3816, 0.8816, 0]], "relaxed_in": "r²SCAN", "starting_structure": "a calculated one from the Alexandria database"}, "ground_state": {"method": "r²SCAN", "program": "dft", "energy_above_hull_meV_per_atom": 69, "magnetic_order": "antiferromagnetic", "kind_of_order_is_decided_in_this_method": false}, "notes_on_the_results": {"notes": ["The anisotropy is not settled, since the spins' response to spin–orbit coupling could not be solved.", "The remaining notes are on the crystal's structure and ground state.", "The magnetic order is undecided, since the lowest states are too close to rank with confidence. DFT often gives a metal weak moments that the real one lacks, so this one's may not be real."]}, "run_times": {"this_calculation": ["r²SCAN single point with force-theorem magnetic anisotropy, stopped by an error, 2 runs (10 atoms, 275 k-points, spin-polarised): 52 s to 2.6 min each on 16 vCPUs (Intel Xeon)."]}}